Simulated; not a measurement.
{"formula": "Li4AlCrO6", "space_group": "C2", "property": "relaxed structure and formation energy", "method": {"name": "r²SCAN+U (U = 1 eV on Cr)", "program": "dft", "known_error": "On oxides and halides with a U in our tests, it missed measured formation enthalpies by 0.03 eV per atom and volumes by 1% on average. Its competing phases and elements may have used any of our builds. Put on one zero, their energies agreed within 0.13 meV per atom in nine of ten, but about one magnetic run in fifty ended in another state."}, "notes": ["A learned potential took the relaxation's first steps, and DFT finished it. No distortion of lower symmetry was looked for, except any that an order of spins or orbitals brings, so the crystal may be unstable against one.", "The hull is built from a list of measured and predicted phases of these elements, in the same method. Most of those were relaxed by a learned potential and then loosely by DFT, which in a few left the potential's cell as it was.", "The energies of the metals with a U, and of O₂, F₂ and Cl₂, each have a shift that is fitted to measured formation enthalpies.", "A label such as Li1 counts that element's sites, in the structure's order.", "The formation energy is relative to bcc Li, fcc Al, Cr's fitted energy and O₂'s fitted energy.", "Our list of phases has no other structure of this formula, so none was compared.", "r²SCAN+U can choose the wrong magnetic order, or give one to a crystal that really has none."], "caution": "Some of these results are doubtful; see the notes after them.", "structure": {"cell": {"a": 4.901, "b": 8.452, "c": 4.999, "beta": 109.59}, "sites": [["Li", "2a", 0, 0, 0], ["Li", "2a", 0, 0.3204, 0], ["Li", "2a", 0, 0.6706, 0], ["Li", "2b", 0, 0.163, 0.5], ["Al", "2b", 0, 0.4958, 0.5], ["Cr", "2b", 0, 0.8312, 0.5], ["O", "4c", 0.2128, 0.6631, 0.7257], ["O", "4c", 0.2415, 0.8419, 0.2792], ["O", "4c", 0.2466, 0.4795, 0.2788]], "relaxed_in": "r²SCAN+U (U = 1 eV on Cr)", "before_relaxation": {"source": "a calculated one from the Open Quantum Materials Database", "space_group": "C2", "cell": {"a": 4.9, "b": 8.478, "c": 4.985, "beta": 109.49}, "sites": [["Li", "2a", 0, 0, 0], ["Li", "2a", 0, 0.3186, 0], ["Li", "2a", 0, 0.665, 0], ["Li", "2b", 0, 0.1606, 0.5], ["Al", "2b", 0, 0.4946, 0.5], ["Cr", "2b", 0, 0.8289, 0.5], ["O", "4c", 0.2166, 0.6612, 0.7277], ["O", "4c", 0.2428, 0.8397, 0.2776], ["O", "4c", 0.2455, 0.4801, 0.2753]]}}, "values": {"formation_energy_eV_per_atom": -2.395, "energy_above_hull_meV_per_atom": 68, "band_gap_eV": 0.53, "gap_is_direct": false, "least_direct_gap_eV": 0.57, "density_g_per_cm3": 3.45, "volume_Å3_per_atom": 8.13, "magnetic_order": "ferromagnetic", "kind_of_order_is_decided_in_this_method": true, "net_moment_μB_per_formula_unit": 1.0, "dimensions_of_bonding": 3, "is_polar": true, "nearest_neighbours_Å": {"Cr–O": 1.85, "Al–O": 1.89, "Li–O": 1.98}, "neighbours": {"Li1, Li2 and Li3": "6 O at 1.98 to 2.21 Å [LiO₆ octahedron, uneven bonds, angles 80 to 101°]", "Li4": "6 O (2 at 2.04, 2 at 2.06 and 2 at 2.08 Å) [LiO₆ octahedron, angles 82 to 97°]", "Al": "6 O (4 at 1.89 and 2 at 1.90 Å) [AlO₆ octahedron, angles 82 to 94°]", "Cr": "6 O (2 at 1.85, 2 at 1.87 and 2 at 1.89 Å) [CrO₆ octahedron, angles 83 to 95°]", "O1, O2 and O3": "1 Al at 1.89 to 1.90 Å, 1 Cr at 1.85 to 1.89 Å and 4 Li at 1.98 to 2.21 Å"}, "shortest_distances_of_other_pairs_Å": {"Li–Li": 2.71, "Li–Cr": 2.8, "Li–Al": 2.81, "Al–Cr": 2.82}, "lowest_mixture_of_other_formulas": [{"formula": "Li3CrO4", "space_group": "Pmn2_1", "share_of_atoms": 0.667, "formation_energy_eV_per_atom": -2.174, "structure_is_from": "the Materials Project"}, {"formula": "LiAlO2", "space_group": "R-3m", "share_of_atoms": 0.333, "formation_energy_eV_per_atom": -3.042, "structure_is_from": "the Materials Project"}], "energy_above_that_mixture_meV_per_atom": 68}, "notes_on_the_results": {"notes": ["Through their 6 O, Li1 to Li3 each share edges with 8 Li, 2 Al and 2 Cr, and corners with 2 Li (Li–O–Li 169 to 170°), 2 Al and 2 Cr. Through its 6 O, Li4 shares edges with 6 Li, 3 Al and 3 Cr, and corners with 6 Li (Li–O–Li 169 to 170°). Through its 6 O, Al shares edges with 9 Li and 3 Cr, and corners with 6 Li. Through its 6 O, Cr shares edges with 9 Li and 3 Al, and corners with 6 Li.", "Occupations of the d shells' natural orbitals, out of 1 for each spin, with U = 1 eV on Cr: Cr, majority 0.98, 0.48, 0.47, 0.39, 0.38 and minority 0.41 × 2, 0.27 × 2, 0.19.", "The electrons with a U may settle in several states, and this is the lowest that a search found in this cell.", "The band gap is indirect, from a point near k = (0.31, 1, −0.39) to the zone-boundary point k = (0.5, 0.5, −0.5). Both edges of the gap belong to the majority spin. The least direct gap within one spin lies at a point near k = (0.32, 1, −0.41). Here k is in the reciprocal axes of the conventional cell.", "In our tests on oxides of tetravalent or pentavalent Cr, so narrow a gap in r²SCAN with a U was typically a quarter of HSE06's. So it may be several times too narrow, though the only one that we could set against measurement was too wide."]}, "run_times": {"relaxation_and_ground_state": ["The learned potential PET-OMat, first guess at the structure, which DFT may not use (12 atoms): 9 s on 4 vCPUs (AMD EPYC).", "r²SCAN+U single point, 8 runs (12 atoms): from 9 s (192 k-points, light settings) to 30 s (240 k-points, spin-polarised, light settings) on 4 vCPUs (Intel Xeon), summing to 2.3 min.", "r²SCAN+U single point, 10 runs (spin-polarised): from 9 s (24 atoms, 96 k-points, light settings) to 2.6 min (48 atoms, 128 k-points) on 16 vCPUs, summing to 6.7 min.", "r²SCAN+U search for the lowest filling of the orbitals, 2 runs (12 atoms, 3×3×3 k-mesh, spin-polarised, light settings): 10 to 71 s each on 4 vCPUs (Intel Xeon).", "r²SCAN+U relaxation (12 atoms, 192 k-points, spin-polarised, 7 steps): 20 s on 16 vCPUs (Intel Xeon).", "r²SCAN+U single point with band energies, 3 runs (12 atoms, 8×8×8 k-mesh, spin-polarised): from 14 s (bands at 404 k-points) to 17 s (bands at 36 k-points) on 16 vCPUs, summing to 46 s.", "Together these used 2.3 vCPU-hours."]}}